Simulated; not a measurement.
{"formula": "K6YbI8", "space_group": "Fm-3m", "property": "orbital make-up of the electronic states", "method": {"name": "r²SCAN+rVV10, with Löwdin's projections of the states", "program": "our DFT code", "known_error": "In our tests on 61 crystals, our DFT code and VASP agreed within 0.05 eV on a centre and 1 point on a share nine times in ten, but another choice of orbitals often changes a share by 10 to 60% of itself, and typically moves a centre by 0.1 eV, or by 0.3 for an early metal's d and 0.7 for a metal's p."}, "notes": ["Our DFT code projects the states on free atoms' orbitals, made orthogonal by Löwdin's method, and our own script averages over energy, so counts and shares are approximate.", "A shell's centre is the mean energy of the middle 80% of its filled states, over all its element's atoms, and its marks are the means around their 10% and 90% points. Its count includes its share of the bonds, so a formally empty shell has one too.", "Energies are from the valence-band top, and states are counted down to −12 eV, or −17 for K 3p, Yb 5d and I 5p. A shell may have gaps between its marks, so its centre is a mean and needn't be a level. Weight in a distant band can pull a mark far out, and the centre too.", "The shares of the highest filled and the lowest empty state are means over any states that are degenerate with them. Those within 0.3 eV can differ, since a flatter band nearby can outweigh that state.", "The d shell of Yb is wide enough to take in part of the neighbours' states, so its weight in the filled states can be too high.", "These states are calculated without spin–orbit coupling, which would split I 5p and Yb 4f, and could mix or swap the make-up of the band edges.", "The remaining notes are on the crystal's structure and ground state.", "r²SCAN binds trivalent Yb too weakly, by about 0.6 eV for each Yb atom beyond its usual error, and divalent YbCl₂ by 0.4, in our tests against measurement.", "r²SCAN puts ytterbium's filled 4f states too high, so the real gap may be much wider than r²SCAN's.", "With spin–orbit coupling a gap in r²SCAN+rVV10 is usually too narrow, so it needn't be nearer the real one than the gap without."], "caution": "Some of these results are doubtful; see the notes after them.", "structure": {"cell": {"a": 13.906}, "sites": [["K", "24d", 0, 0.25, 0.25], ["Yb", "4a", 0, 0, 0], ["I", "8c", 0.25, 0.25, 0.25], ["I", "24e", 0.2266, 0, 0]], "relaxed_in": "r²SCAN+rVV10", "starting_structure": "a guess, made by putting other elements into another crystal's structure, and relaxing or resizing it with learned potentials"}, "values": {"filled_shells": {"K 3p": {"electrons_per_atom": 6.0, "centre_eV": -15.85, "lower_mark_eV": -15.9, "upper_mark_eV": -15.8}, "Yb 5d": {"electrons_per_atom": 1.4, "centre_eV": null, "lower_mark_eV": null, "upper_mark_eV": -4.2}, "Yb 4f": {"electrons_per_atom": 14.0, "centre_eV": -0.02, "lower_mark_eV": 0.0, "upper_mark_eV": 0.0}, "I 5p": {"electrons_per_atom": 5.6, "centre_eV": -4.24, "lower_mark_eV": -4.9, "upper_mark_eV": -3.8}}, "shares_within_0.3_eV_of_the_valence_band_top_percent": {"Yb 4f": 99}, "shares_within_0.3_eV_of_the_conduction_band_bottom_percent": {"I 5p": 3, "the rest": 97}, "shares_of_the_highest_filled_state_percent": {"Yb 4f": 99, "I 5p": 1}, "shares_of_the_lowest_empty_state_percent": {"I 5p": 1, "the rest": 99}}, "ground_state": {"method": "r²SCAN+rVV10", "program": "our DFT code", "energy_above_hull_meV_per_atom": 11, "magnetic_order": "none"}, "notes_on_the_results": {"notes": ["Part of Yb 5d lies far down, among the s bands, which pull its lower mark down to −14.4 eV, and can pull its centre too, which comes out at −6.85 eV, so neither is given as a value.", "The highest energy at which K 3p holds most of the states is −15.79 eV, and the next band begins 1.15 eV above that.", "The rest of the states lies in shells that aren't named, such as most elements' outer s, or in no orbital, as between the atoms. At the conduction-band bottom it is so large that the named shells are a poor description. Most metals' empty p shells aren't projected on, so their neighbours' counts and shares take in part of that weight."]}, "run_times": {"this_property": ["Our DFT code, r²SCAN+rVV10 single point with density of states (15 atoms, 3×3×3 k-mesh, 7×7×7 k-mesh for the density of states): 42 s on 16 vCPUs (Intel Xeon)."]}}